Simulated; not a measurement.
{"formula": "Ti3Zn4Al2", "space_group": "C2/m", "property": "orbital make-up of the electronic states", "method": {"name": "r²SCAN, with Löwdin's projections of the states", "program": "our DFT code", "known_error": "In our tests on 61 crystals, our DFT code and VASP agreed within 0.05 eV on a centre and 1 point on a share nine times in ten, but another choice of orbitals often changes a share by 10 to 60% of itself, and typically moves a centre by 0.1 eV, or by 0.3 for an early metal's d and 0.7 for a metal's p."}, "notes": ["Our DFT code projects the states on free atoms' orbitals, made orthogonal by Löwdin's method, and our own script averages over energy, so counts and shares are approximate.", "A shell's centre is the mean energy of the middle 80% of its filled states, over all its element's atoms, and its marks are the means around their 10% and 90% points. Its count includes its share of the bonds, so a formally empty shell has one too.", "In our tests against measurement (in arXiv:1505.05245 and arXiv:2007.11150), r²SCAN put the d states of Zn and Cd 1.6 to 3.2 eV too high.", "Energies are from the Fermi level, and states are counted down to −17 eV. A shell may have gaps between its marks, so its centre is a mean and needn't be a level. Weight in a distant band can pull a mark far out, and the centre too.", "Densities of states are of both spins, and are converged to about 5%, except beside narrow peaks and in dips. Those at the Fermi level are averaged over about 0.1 eV, so beside a steep edge they take in its tail.", "The rest of the states lies in shells that aren't named, such as most elements' outer s, or in no orbital, as between the atoms. Most metals' empty p shells aren't projected on, so their neighbours' counts and shares take in part of that weight."], "structure": {"cell": {"a": 9.393, "b": 4.242, "c": 7.905, "beta": 119.75}, "sites": [["Ti", "2a", 0, 0, 0], ["Ti", "4i", 0.3331, 0, 0.3336], ["Zn", "4i", 0.0555, 0, 0.3911], ["Zn", "4i", 0.2775, 0, 0.947], ["Al", "4i", 0.3895, 0, 0.7235]], "relaxed_in": "r²SCAN", "starting_structure": "a calculated one from the Alexandria database"}, "values": {"filled_shells": {"Ti 3d": {"electrons_per_atom": 3.1, "centre_eV": -1.41, "lower_mark_eV": -4.7, "upper_mark_eV": -0.2}, "Zn 3d": {"electrons_per_atom": 9.9, "centre_eV": -7.51, "lower_mark_eV": -8.0, "upper_mark_eV": -7.0}, "Al 3p": {"electrons_per_atom": 3.1, "centre_eV": -3.03, "lower_mark_eV": -7.0, "upper_mark_eV": -0.9}}, "states_at_the_fermi_level_per_eV_per_atom": 0.54, "mean_states_per_eV_per_atom_in_ranges_from_the_fermi_level": {"−1.5 to 0 eV": 0.64, "−0.3 to 0 eV": 0.56, "0 to 0.3 eV": 0.44, "0 to 1.5 eV": 0.71}, "shares_at_the_fermi_level_percent": {"Ti 3d": 82, "Al 3p": 6, "Zn 3d": 2, "the rest": 11}, "states_at_the_fermi_level_per_eV_per_atom_of_its_element": {"Ti 3d": 1.31, "Zn 3d": 0.018, "Al 3p": 0.13}}, "ground_state": {"method": "r²SCAN", "program": "our DFT code", "energy_above_hull_meV_per_atom": 36, "magnetic_order": "none"}, "notes_on_the_results": {"notes": ["Within 1.5 eV of the Fermi level the density of states, per eV and atom and averaged over about 0.1 eV, is highest (1.45) at +0.90 eV. It stays above half of that from +0.73 to +1.33 eV. Within 1.5 eV of the Fermi level it is lowest (0.36) at +0.30 eV."]}, "run_times": {"this_property": ["Our DFT code, r²SCAN single point with density of states (9 atoms, 10×10×10 k-mesh, 18×18×18 k-mesh for the density of states): 68 s on 16 vCPUs (AMD EPYC)."]}}